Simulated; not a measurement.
{"material": "amorphous SiO₂/largely crystalline HfO₂ with an oxide layer of 75% Ba and 25% Nb", "family": "dipole layers between amorphous silica and largely crystalline hafnia", "design": {"dopant": "Nb", "codopant": "Ba", "share": 75}, "added_cations_1e14_per_cm2": {"Ba": 5.44, "Nb": 1.81}, "method": "Learned potentials made this structure. NEP89 quenched the two films, and PET-MAD relaxed them, and then, with every mass set to 25 u, melted the middle of the stack at 5000 K, held it at 3200 K for 4.5 ps, cooled it to 1400 K in 9 ps and then to 100 K, and relaxed it. r²SCAN at 500 eV (PAW, Γ point, dipole correction) then relaxed it for up to 12 steps, towards 0.12 eV/Å. Atoms tagged 0 stayed where the potentials put them, and those tagged 2 moved as one body. The undoped stacks' and crystalline oxides' values were calculated beforehand in the DFT code, with the same PAW files. A threshold shift is the vacuum step of a blank, which is the same stack with a layer of HfO₂, less this stack's.", "check_against_measurements": "This method missed its check: for six elements, differences between mean shifts were 0.32 V off, where 0.25 was allowed and predicting no change gives 0.44. That supports a large change's direction, and not its size. The other quantities are unchecked. No measured shift was compared for Ba. No measured shift was compared for Nb.", "limits": "There is no silicon channel, gate metal or fixed charge, and the layer was put at the interface by hand. The potentials have no explicit long-range electrostatics. PET-MAD's energies favour large dipoles more than r²SCAN's do, so it probably exaggerates differences between layers. The slab's free faces can set its gap. The melt's height is fixed by an assumed volume for each oxide, which the added thickness mostly repeats.", "note": "This is one small glass. Its step scatters from glass to glass by 0.6 to 1.2 V, depending on the layer, so only the mean of many is a prediction. A state's shares are as the DFT code divides it among the atoms, and another division would give other shares.", "zero_of_the_shifts": "The blank only adds HfO₂ to HfO₂, which should shift nothing, yet its vacuum step lies 0.26 ± 0.05 V from that of the stack with no layer, for an unknown cause. So the zero of these shifts is unsure by about that much, and those from the blank were mostly more negative than the measured ones.", "threshold_shift_of_all_cells_V": {"mean": -1.18, "standard_error": 0.075, "cells": 127, "mean_from_the_stack_with_no_layer": -0.92}, "r2SCAN": {"vacuum_step_hafnia_less_silica_eV": -0.701, "slab_gap_eV": 3.933, "highest_filled_state_shares": {"O": 0.94, "Si": 0.0, "Hf": 0.04, "Ba": 0.0, "Nb": 0.02}, "lowest_empty_state_shares": {"O": 0.39, "Si": 0.0, "Hf": 0.09, "Ba": 0.03, "Nb": 0.49}, "threshold_shift_V": -0.989, "largest_force_left_eV_per_angstrom": 0.091, "dopants": {"Ba": {"effective_coordination_number": 5.54, "oxygen_bond_angstrom": 2.721, "share_of_its_oxygens_on_Si": 0.46, "share_of_its_oxygens_on_Hf": 0.61}, "Nb": {"effective_coordination_number": 4.88, "oxygen_bond_angstrom": 1.942, "share_of_its_oxygens_on_Si": 0.18, "share_of_its_oxygens_on_Hf": 0.55}}, "Si_O_Si_bridges": 42, "oxygens_on_one_Si": 12, "O_O_bonds": 0}, "structure_from_the_learned_potentials": {"cell_angstrom": [10.5, 10.5, 30.0], "elements": "O O O O O O O O O Si O O Si Si O Si Si Si O O O O O O O Si O O O O O Si O O O O O O O O O O Si Si Si O Si O O O Si O O O Si Si O O Si Si Si O Si O Si Si O O Si O Si Si O Hf O O O O O O O Hf Hf O O O Hf Hf O Hf O O O Hf Hf O Hf O O O Hf O O O O O O Hf O O O O Hf O O Hf O Hf Hf O O O O Hf O Hf O O O O O Hf O Hf Hf O Hf Hf O Hf O Hf O O O Ba O O O O O Ba Ba Nb O Ba Ba O Nb O O O Ba", "tags": "1001000100101011101011011101100011011110001100100000001011101111101100002221211212211121211222111111121212112122211111221221121112222212212221221111111111111111111", "positions_angstrom": [[1.767, 1.528, 10.664], [7.977, 2.748, 7.068], [0.426, 9.484, 7.65], [10.126, 4.87, 15.067], [2.584, 2.646, 5.941], [4.185, 0.449, 6.402], [9.515, 9.741, 5.464], [1.733, 5.563, 10.144], [2.039, 4.202, 7.967], [7.746, 1.691, 8.264], [8.966, 6.326, 13.213], [6.371, 1.012, 7.807], [2.53, 0.607, 9.571], [0.568, 9.525, 6.024], [7.069, 4.746, 12.411], [5.279, 5.108, 9.894], [1.514, 6.276, 11.56], [9.56, 9.828, 8.438], [6.637, 10.491, 10.459], [1.297, 8.131, 5.527], [8.4, 6.042, 10.465], [4.125, 0.607, 9.856], [8.597, 4.931, 5.827], [7.024, 7.548, 12.266], [7.669, 2.211, 9.816], [1.568, 1.04, 12.218], [0.085, 3.268, 6.439], [6.026, 6.084, 16.777], [5.403, 6.334, 10.952], [8.351, 9.051, 7.683], [9.152, 0.88, 8.268], [5.559, 10.349, 7.06], [5.041, 3.667, 13.717], [0.693, 5.238, 12.54], [2.138, 6.81, 7.702], [0.649, 7.612, 11.236], [9.826, 9.454, 9.988], [6.334, 2.097, 12.128], [0.441, 1.946, 12.947], [9.245, 4.48, 8.411], [2.243, 1.184, 8.093], [7.773, 6.522, 7.778], [7.86, 6.166, 12.007], [5.426, 7.678, 11.879], [9.147, 3.828, 6.902], [1.614, 5.299, 5.644], [5.783, 3.634, 12.306], [8.038, 7.598, 5.441], [1.598, 0.23, 5.691], [6.657, 4.666, 9.038], [1.607, 3.85, 6.449], [4.051, 5.562, 8.96], [10.165, 6.702, 6.807], [6.602, 9.758, 5.92], [7.361, 1.296, 11.134], [1.216, 6.734, 6.367], [2.938, 1.186, 13.03], [0.946, 7.029, 14.439], [5.24, 9.931, 9.826], [2.69, 1.112, 6.524], [4.857, 7.232, 16.835], [2.818, 6.67, 12.396], [0.715, 9.153, 10.79], [4.846, 8.778, 10.858], [10.419, 5.873, 13.862], [8.066, 5.465, 8.958], [4.949, 3.886, 10.922], [8.543, 0.911, 12.156], [8.619, 6.443, 6.405], [5.19, 9.317, 8.292], [2.451, 5.576, 8.715], [8.099, 9.102, 6.071], [5.512, 3.894, 22.742], [4.043, 7.394, 24.129], [2.747, 2.147, 24.504], [9.396, 2.565, 20.174], [5.189, 9.144, 24.554], [4.224, 5.74, 20.506], [9.365, 5.301, 20.533], [8.042, 3.895, 22.552], [5.524, 8.717, 16.885], [6.629, 5.644, 23.032], [1.378, 2.147, 23.029], [0.114, 0.38, 19.692], [1.554, 5.324, 20.886], [4.175, 6.873, 18.278], [1.38, 9.146, 23.027], [2.884, 7.769, 14.139], [10.44, 2.144, 24.556], [5.98, 9.469, 19.011], [4.576, 3.867, 18.684], [2.748, 9.149, 24.502], [2.746, 5.65, 24.503], [4.043, 0.394, 24.132], [5.73, 5.572, 18.943], [9.416, 8.894, 20.74], [7.779, 3.763, 20.435], [7.968, 10.328, 18.667], [0.375, 9.488, 17.224], [6.807, 7.481, 19.021], [3.175, 7.527, 20.308], [2.793, 7.396, 22.544], [4.258, 9.128, 19.971], [5.187, 5.643, 24.554], [3.752, 1.911, 20.176], [7.997, 5.647, 24.508], [6.977, 2.005, 20.915], [4.044, 1.952, 18.122], [0.262, 3.896, 22.742], [10.174, 4.189, 18.242], [0.264, 7.396, 22.741], [10.441, 9.146, 24.554], [9.293, 7.395, 24.134], [9.501, 7.392, 18.651], [1.706, 9.142, 20.879], [3.236, 3.954, 20.437], [1.761, 7.511, 18.958], [0.301, 8.855, 19.168], [4.041, 3.893, 24.132], [8.043, 0.396, 22.55], [2.46, 0.532, 18.34], [7.999, 2.148, 24.509], [8.044, 7.394, 22.55], [1.755, 0.202, 16.366], [6.813, 5.604, 20.842], [6.63, 2.146, 23.034], [6.912, 9.387, 20.863], [1.393, 2.424, 20.948], [9.026, 9.922, 14.566], [2.792, 0.396, 22.546], [5.514, 0.396, 22.742], [9.295, 0.394, 24.133], [0.264, 0.396, 22.738], [1.378, 5.647, 23.028], [2.144, 0.616, 20.354], [5.189, 2.145, 24.559], [6.63, 9.145, 23.032], [8.59, 0.298, 20.522], [5.516, 7.395, 22.741], [9.292, 3.895, 24.136], [7.998, 9.148, 24.507], [8.336, 7.19, 20.344], [2.79, 3.896, 22.548], [10.44, 5.646, 24.557], [5.51, 0.742, 18.076], [4.954, 0.466, 14.361], [3.292, 1.744, 16.198], [8.189, 2.089, 14.891], [3.695, 6.882, 15.706], [1.975, 9.583, 9.842], [2.001, 3.847, 18.896], [1.313, 5.851, 17.17], [8.351, 8.403, 16.555], [9.397, 1.059, 13.962], [0.371, 1.321, 15.517], [2.371, 3.39, 14.174], [9.168, 1.941, 17.462], [7.223, 4.199, 18.581], [0.262, 4.013, 19.965], [2.681, 9.541, 15.029], [0.925, 10.012, 12.167], [4.734, 8.114, 13.294], [7.323, 4.511, 15.202]]}, "structure_after_r2SCAN": {"cell_angstrom": [10.5, 10.5, 30.0], "elements": "O O O O O O O O O Si O O Si Si O Si Si Si O O O O O O O Si O O O O O Si O O O O O O O O O O Si Si Si O Si O O O Si O O O Si Si O O Si Si Si O Si O Si Si O O Si O Si Si O Hf O O O O O O O Hf Hf O O O Hf Hf O Hf O O O Hf Hf O Hf O O O Hf O O O O O O Hf O O O O Hf O O Hf O Hf Hf O O O O Hf O Hf O O O O O Hf O Hf Hf O Hf Hf O Hf O Hf O O O Ba O O O O O Ba Ba Nb O Ba Ba O Nb O O O Ba", "tags": "1001000100101011101011011101100011011110001100100000001011101111101100002221211212211121211222111111121212112122211111221221121112222212212221221111111111111111111", "positions_angstrom": [[1.713, 1.524, 10.588], [7.977, 2.748, 7.068], [0.426, 9.484, 7.65], [10.119, 4.707, 14.921], [2.584, 2.646, 5.941], [4.185, 0.449, 6.402], [9.515, 9.741, 5.464], [1.645, 5.561, 10.076], [2.039, 4.202, 7.967], [7.746, 1.691, 8.264], [8.9, 6.264, 13.213], [6.371, 1.012, 7.807], [2.516, 0.582, 9.559], [0.568, 9.525, 6.024], [7.049, 4.689, 12.347], [5.274, 5.076, 9.881], [1.441, 6.244, 11.498], [9.56, 9.828, 8.438], [6.628, 10.467, 10.41], [1.297, 8.131, 5.527], [8.408, 6.033, 10.458], [4.106, 0.582, 9.866], [8.597, 4.931, 5.827], [7.012, 7.518, 12.235], [7.635, 2.23, 9.792], [1.54, 1.075, 12.149], [0.085, 3.268, 6.439], [5.932, 5.88, 16.501], [5.407, 6.293, 10.936], [8.351, 9.051, 7.683], [9.152, 0.88, 8.268], [5.559, 10.349, 7.06], [5.027, 3.622, 13.668], [0.595, 5.18, 12.408], [2.138, 6.81, 7.702], [0.617, 7.617, 11.24], [9.809, 9.441, 9.979], [6.324, 2.049, 12.088], [0.417, 1.981, 12.864], [9.245, 4.48, 8.411], [2.243, 1.184, 8.093], [7.773, 6.522, 7.778], [7.823, 6.12, 11.984], [5.416, 7.63, 11.855], [9.147, 3.828, 6.902], [1.614, 5.299, 5.644], [5.765, 3.581, 12.263], [8.038, 7.598, 5.441], [1.598, 0.23, 5.691], [6.657, 4.666, 9.038], [1.607, 3.85, 6.449], [4.051, 5.562, 8.96], [10.165, 6.702, 6.807], [6.602, 9.758, 5.92], [7.344, 1.274, 11.079], [1.216, 6.734, 6.367], [2.929, 1.208, 12.918], [0.879, 6.922, 14.333], [5.22, 9.91, 9.824], [2.69, 1.112, 6.524], [4.808, 7.057, 16.588], [2.786, 6.563, 12.294], [0.693, 9.152, 10.784], [4.844, 8.75, 10.851], [10.369, 5.762, 13.761], [8.066, 5.465, 8.958], [4.929, 3.841, 10.881], [8.571, 0.855, 12.002], [8.619, 6.443, 6.405], [5.19, 9.317, 8.292], [2.451, 5.576, 8.715], [8.099, 9.102, 6.071], [5.455, 3.627, 22.397], [3.986, 7.127, 23.784], [2.69, 1.88, 24.159], [9.326, 2.252, 19.874], [5.132, 8.877, 24.21], [4.176, 5.512, 20.2], [9.325, 5.01, 20.188], [7.985, 3.628, 22.207], [5.502, 8.522, 16.58], [6.572, 5.377, 22.688], [1.321, 1.88, 22.684], [0.1, 0.11, 19.376], [1.494, 5.036, 20.532], [4.187, 6.74, 18.06], [1.323, 8.879, 22.682], [2.819, 7.656, 14.021], [10.384, 1.877, 24.211], [5.966, 9.241, 18.694], [4.542, 3.651, 18.383], [2.691, 8.882, 24.157], [2.689, 5.383, 24.158], [3.986, 0.127, 23.787], [5.691, 5.348, 18.648], [9.385, 8.616, 20.408], [7.727, 3.487, 20.092], [7.949, 10.045, 18.358], [0.337, 9.27, 16.919], [6.809, 7.248, 18.701], [3.177, 7.338, 19.984], [2.736, 7.129, 22.2], [4.218, 8.977, 19.67], [5.13, 5.376, 24.209], [3.717, 1.688, 19.895], [7.94, 5.38, 24.163], [6.898, 1.753, 20.567], [4.042, 1.728, 17.862], [0.205, 3.63, 22.398], [10.105, 3.851, 17.932], [0.206, 7.129, 22.396], [10.384, 8.879, 24.21], [9.236, 7.128, 23.79], [9.506, 7.106, 18.313], [1.67, 8.877, 20.552], [3.192, 3.728, 20.123], [1.767, 7.3, 18.631], [0.277, 8.596, 18.847], [3.984, 3.626, 23.788], [7.986, 0.129, 22.205], [2.476, 0.282, 18.052], [7.942, 1.88, 24.164], [7.987, 7.128, 22.205], [1.696, 0.057, 16.149], [6.777, 5.338, 20.5], [6.573, 1.879, 22.689], [6.867, 9.147, 20.537], [1.339, 2.148, 20.611], [9.07, 9.784, 14.354], [2.735, 0.129, 22.201], [5.458, 0.129, 22.397], [9.238, 0.127, 23.788], [0.207, 0.129, 22.393], [1.321, 5.38, 22.684], [2.133, 0.352, 20.045], [5.132, 1.878, 24.214], [6.574, 8.878, 22.687], [8.584, 0.03, 20.214], [5.46, 7.128, 22.396], [9.236, 3.628, 23.791], [7.941, 8.881, 24.162], [8.326, 6.908, 20.007], [2.733, 3.629, 22.203], [10.383, 5.379, 24.212], [5.52, 0.533, 17.73], [4.931, 0.359, 14.243], [3.255, 1.601, 15.966], [8.113, 1.898, 14.704], [3.577, 6.705, 15.548], [1.965, 9.556, 9.838], [1.963, 3.556, 18.568], [1.238, 5.601, 16.954], [8.364, 8.154, 16.217], [9.401, 0.95, 13.802], [0.314, 1.206, 15.357], [2.376, 3.341, 14.169], [8.997, 1.646, 17.21], [7.185, 3.961, 18.223], [0.219, 3.698, 19.64], [2.646, 9.45, 14.81], [0.884, 10.044, 12.138], [4.703, 8.012, 13.261], [7.365, 4.321, 15.154]]}, "run_times": ["melt and quench of 2 cells with the learned potential PET-MAD, 64 runs (163 atoms): 2,901 to 10,385 s each on 4 vCPUs (AMD EPYC, Intel Xeon).", "r²SCAN relaxation, 127 runs (163 atoms): 127 to 1,508 s each on 16 vCPUs (AMD EPYC, Intel Xeon).", "HSE06 single point, 4 runs (163 atoms): 476 to 915 s each on 16 vCPUs (AMD EPYC, Intel Xeon)."]}